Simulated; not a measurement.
{"series": "Single impacts of Ar at 35 eV on GaN(0001), with three Cl for every four top Ga atoms, along the normal", "what_changes": "the aim", "about": "These values are gathered from the members' own records, and the series may have further members that aren't given here. A pair of members is compared in the methods that have both. The methods disagree on it if two put it in opposite orders, each by more than any stated margin, and it's otherwise too close to tell if one is within that margin. Signs are counted likewise. A percentage is null where the mean size is within the margin. Agreement between methods doesn't show that they're right.", "quantities": [{"quantity": "the share of its energy that the projectile takes away, in %", "methods_and_checks": ["Each value is from one trajectory of a neutral atom into a slab at rest, by Born–Oppenheimer dynamics in VASP in the functional that is named. It hasn't been checked against measurements. The periodic cells are small, which can change what leaves and the damage. Such cells were tested against much larger ones with Ar, on a learned potential. Where either cell lost an atom off its top, both lost as many in about 70%. The counts of broken bonds differed by 28% of their mean. Bonds are judged by distance."], "members": [{"member": "a point 0.1 Å from the highest Ga atom", "note": "It's left out, since recoils collided across the periodic cell's side. Its own record lists a doubt."}, {"member": "a point 0.1 Å from the highest atom, which is Cl", "note": "In r²SCAN: The Ar is reflected, and keeps 2.35 eV (6.7% of its energy). Nothing else leaves within 540 fs. Its own record lists a doubt.", "r²SCAN": 6.7}, {"member": "a point 0.1 Å from the middle of the widest gap between the top atoms", "note": "In r²SCAN: The Ar is reflected, and keeps 2.59 eV (7.4% of its energy). Nothing else leaves within 544 fs. Its own record lists a doubt.", "r²SCAN": 7.4}, {"member": "point 1 of an evenly scattered sequence", "note": "In r²SCAN: The Ar is reflected, and keeps 5.80 eV (16.6% of its energy). Knocked off the top: Cl. Its own record lists a doubt.", "r²SCAN": 16.6, "PBEsol": 14.9, "RPBE": 19.6}]}, {"quantity": "the projectile's greatest depth beneath the host's highest atom, in Å", "methods_and_checks": ["Each value is from one trajectory of a neutral atom into a slab at rest, by Born–Oppenheimer dynamics in VASP in the functional that is named. It hasn't been checked against measurements."], "members": [{"member": "a point 0.1 Å from the highest Ga atom", "note": "Its own record lists a doubt.", "r²SCAN": -1.24}, {"member": "a point 0.1 Å from the highest atom, which is Cl", "note": "Its own record lists a doubt.", "r²SCAN": -3.11}, {"member": "a point 0.1 Å from the middle of the widest gap between the top atoms", "note": "Its own record lists a doubt.", "r²SCAN": -0.5}, {"member": "point 1 of an evenly scattered sequence", "note": "Its own record lists a doubt.", "r²SCAN": -0.86, "PBEsol": -0.92, "RPBE": -0.85}]}, {"quantity": "the greatest kinetic energy of any of the slab's atoms, in eV", "methods_and_checks": ["Each value is from one trajectory of a neutral atom into a slab at rest, by Born–Oppenheimer dynamics in VASP in the functional that is named. It hasn't been checked against measurements."], "members": [{"member": "a point 0.1 Å from the highest Ga atom", "note": "Its own record lists a doubt.", "r²SCAN": 13.95}, {"member": "a point 0.1 Å from the highest atom, which is Cl", "note": "Its own record lists a doubt.", "r²SCAN": 20.64}, {"member": "a point 0.1 Å from the middle of the widest gap between the top atoms", "note": "Its own record lists a doubt.", "r²SCAN": 9.05}, {"member": "point 1 of an evenly scattered sequence", "note": "Its own record lists a doubt.", "r²SCAN": 7.59, "PBEsol": 7.73, "RPBE": 8.07}]}, {"quantity": "the potential energy at the step with the greatest force on the projectile, in eV", "methods_and_checks": ["Single points in VASP on structures from one r²SCAN trajectory for each member, counted from the slab at rest and the projectile far away. All the methods share those structures, and what an impact leaves is partly chance, so their agreement doesn't make a jump between members a trend. No such energy has been checked against a measurement."], "members": [{"member": "a point 0.1 Å from the highest Ga atom", "note": "Its own record lists a doubt.", "r²SCAN": 16.05, "r²SCAN+rVV10": 15.81, "PBEsol": 15.18, "RPBE": 17.14}, {"member": "a point 0.1 Å from the highest atom, which is Cl", "note": "Its own record lists a doubt.", "r²SCAN": 18.65, "r²SCAN+rVV10": 18.5, "PBEsol": 17.56, "RPBE": 18.63}, {"member": "a point 0.1 Å from the middle of the widest gap between the top atoms", "note": "Its own record lists a doubt.", "r²SCAN": 16.22, "r²SCAN+rVV10": 15.96, "PBEsol": 15.24, "RPBE": 17.11}, {"member": "point 1 of an evenly scattered sequence", "note": "Its own record lists a doubt.", "r²SCAN": 14.53, "r²SCAN+rVV10": 14.28, "PBEsol": 13.48, "RPBE": 15.55}], "agreement": {"margin": 0.2, "all methods": {"on_each_member's_sign": {"agree": 4, "disagree": 0}, "on_each_pair's_order": {"agree": 5, "disagree": 0, "too_close_to_tell": 1}}, "r²SCAN+rVV10 against r²SCAN": {"on_each_member's_sign": {"agree": 4, "disagree": 0}, "on_each_pair's_order": {"agree": 5, "disagree": 0, "too_close_to_tell": 1}, "mean_difference": -0.225, "mean_absolute_difference_as_percent_of_the_mean_size": 1.4, "mean_absolute_difference_in_changes_between_members_as_percent_of_their_mean_size": 2.7}, "PBEsol against r²SCAN": {"on_each_member's_sign": {"agree": 4, "disagree": 0}, "on_each_pair's_order": {"agree": 5, "disagree": 0, "too_close_to_tell": 1}, "mean_difference": -0.997, "mean_absolute_difference_as_percent_of_the_mean_size": 6.1, "mean_absolute_difference_in_changes_between_members_as_percent_of_their_mean_size": 5.8}, "RPBE against r²SCAN": {"on_each_member's_sign": {"agree": 4, "disagree": 0}, "on_each_pair's_order": {"agree": 5, "disagree": 0, "too_close_to_tell": 1}, "mean_difference": 0.745, "mean_absolute_difference_as_percent_of_the_mean_size": 4.6, "mean_absolute_difference_in_changes_between_members_as_percent_of_their_mean_size": 27.6}}}]}